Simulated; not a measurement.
{"material": "amorphous Sn₈₀In₂₀ oxide", "nominal_atomic_percent": {"In": 6.9, "O": 65.52, "Sn": 27.59}, "how_its_cells_were_made": "The learned potential PET-MAD-S 1.6 cooled 6 melts of about 100 atoms (starting temperature 3300 to 3700 K) at 72 to 230 K/ps, with its pressure corrected to DFT's, to 45% of their starting temperature, and then to 300 K in a few ps. VASP, in r²SCAN+rVV10 without spin, then relaxed each glass's atoms and volume at 0 K. Springs kept the hot anions from pairing. So fast a quench leaves more disorder than a real glass has, and the composition may really crystallise or unmix.", "cell": "Number 3 of 6. One cell's values scatter about the glass's.", "atoms_in_the_cell": {"In": 6, "O": 65, "Sn": 28}, "structure": {"method": "A learned potential's quench, last relaxed in r²SCAN+rVV10 by our DFT code.", "cubic_cell_side_angstrom": 10.936, "positions_angstrom": {"In": [[6.21, 10.53, 3.86], [5.51, 8.05, 1.22], [5.31, 7.56, 4.86], [1.38, 9.22, 7.93], [10.26, 6.87, 7.06], [0.72, 6.08, 10.31]], "O": [[1.63, 6.96, 1.18], [6.07, 9.04, 10.32], [6.79, 1.56, 9.82], [1.02, 4.27, 0.4], [3.23, 9.01, 9.36], [8.84, 7.53, 8.89], [2.54, 5.94, 4.02], [0.8, 9.83, 1.0], [0.19, 3.72, 5.22], [8.17, 3.29, 4.19], [10.29, 6.79, 4.89], [4.16, 6.13, 8.02], [8.0, 5.95, 3.73], [5.36, 6.74, 2.84], [4.38, 9.45, 4.62], [10.59, 2.66, 2.5], [7.81, 0.78, 4.43], [4.96, 3.58, 8.76], [6.24, 6.27, 9.19], [1.61, 8.75, 3.63], [6.15, 4.36, 0.29], [10.3, 1.11, 4.38], [4.81, 0.9, 0.43], [3.63, 9.16, 1.53], [4.44, 0.72, 3.09], [9.65, 0.14, 1.93], [3.07, 4.28, 6.41], [0.42, 2.69, 8.34], [6.57, 9.76, 1.96], [10.68, 5.26, 2.86], [5.11, 5.64, 5.3], [10.33, 8.86, 7.22], [5.22, 8.48, 7.05], [2.85, 1.86, 8.72], [7.26, 6.76, 0.96], [5.16, 3.9, 2.75], [9.74, 5.8, 0.13], [8.6, 10.41, 10.49], [5.81, 0.6, 5.74], [8.23, 4.02, 1.65], [2.38, 1.94, 5.4], [8.13, 10.39, 7.29], [7.08, 8.61, 4.54], [8.41, 4.23, 9.36], [0.9, 7.98, 9.66], [1.56, 7.33, 6.86], [8.85, 2.06, 6.72], [2.67, 3.12, 3.02], [0.29, 0.18, 6.76], [10.89, 10.51, 9.27], [5.06, 3.11, 5.36], [5.15, 0.08, 8.54], [0.2, 5.33, 8.24], [9.67, 9.58, 4.53], [9.64, 2.39, 10.93], [2.71, 10.54, 6.95], [6.97, 3.77, 7.04], [1.36, 1.42, 0.21], [10.19, 8.03, 2.49], [3.68, 3.21, 0.09], [4.2, 6.9, 10.77], [1.54, 0.4, 3.17], [2.5, 4.85, 9.41], [9.11, 5.14, 6.54], [7.33, 1.55, 1.54]], "Sn": [[1.01, 6.83, 3.11], [2.21, 5.64, 7.52], [10.56, 0.44, 0.11], [6.99, 2.35, 5.67], [1.74, 2.96, 10.03], [6.67, 5.27, 2.25], [4.94, 7.93, 9.0], [8.8, 7.84, 3.92], [9.44, 0.14, 5.95], [9.61, 3.64, 7.77], [2.19, 8.63, 0.17], [4.74, 1.7, 9.49], [3.1, 10.11, 3.2], [10.21, 4.15, 1.24], [4.2, 2.3, 1.86], [3.73, 4.36, 4.32], [8.02, 6.21, 10.11], [1.68, 1.45, 7.13], [0.02, 9.93, 2.96], [7.68, 2.96, 10.88], [1.01, 2.28, 4.02], [9.57, 4.79, 4.57], [8.85, 1.72, 2.96], [4.66, 10.37, 6.78], [6.74, 10.84, 0.26], [9.16, 9.53, 8.75], [4.56, 5.04, 10.09], [5.14, 4.5, 6.95]]}}, "density": {"method": "The volume that VASP's r²SCAN+rVV10 gave after the learned potential's quench.", "known_error": "It was 4% from the measured density (root mean square) in 45 oxide glasses and dense films.", "g_per_cm3": 6.42}, "thermal_conductivity": {"method": "Calculated by the harmonic theory of Allen and Feldman, in r²SCAN+rVV10 without spin, by our plane-wave PAW DFT code. That relaxed the cell's atoms again at its volume, to 0.003 eV/Å, and found its force constants by perturbation theory, at 500 eV and Γ. They were interpolated to 4×4×4 wavevectors, with the long-ranged forces of the Born charges. A mode's diffusivity sums its couplings to the others by the heat flux, and we gave that sum's delta function a Gaussian's standard deviation of 1.1 meV, which is four spacings of the lower half of the modes. The modes have Bose–Einstein statistics, and the structure is frozen at every temperature. Anharmonicity, the long free paths of sound waves, any electrons' heat and a film's interfaces are left out.", "known_error": "It usually reads low, and it failed its check on films. For about 55 bulk oxide glasses at room temperature, it gave a median 0.8 of the measured value, and 0.65 to 1.1 for eight in ten. About a quarter of those were measured as diffusivities, which we multiplied by our own heat capacities. For 19 oxide and nitride films the median was 0.8 too, but that range was 0.5 to 1.6, and it predicted the changes between one laboratory's films no better than assuming none. In–Zn and In–Ga–Zn oxides read 0.45 to 0.75, and no oxide of Hf or Zr could be checked. Other temperatures are nearly unchecked, and the cold values can be much lower still, as Si₃N₄'s was at 100 K.", "at_300_k_w_per_m_k": 0.751, "along_x_y_and_z_at_300_k_w_per_m_k": [0.739, 0.837, 0.676], "by_temperature_w_per_m_k": {"100 K": 0.404, "150 K": 0.538, "200 K": 0.634, "250 K": 0.702, "300 K": 0.751, "400 K": 0.811, "500 K": 0.844, "600 K": 0.864}}, "dielectric_response": {"method": "Perturbation theory in r²SCAN+rVV10 by our DFT code, on a shifted 2×2×2 mesh, with the ions' part from the harmonic modes at Γ. One soft mode can dominate that part in a cell.", "known_error": "These weren't themselves checked against measurements. In 356 oxide cells both constants were a median 2% above those of a method in VASP, whose static constant erred by about 25% against measured oxides. That one was 1.6 to 1.8 times too high for five of nine films with much La or Zr, and only 0.4 to 0.6 of the four highest measured constants, those of Nb₂O₅, SrTa₂O₆, LaLuO₃ and a bismuth borate.", "electronic_dielectric_constant": 4.29, "static_dielectric_constant": 12.9, "mean_born_charges_e": {"In": 3.32, "O": -2.06, "Sn": 4.08}}, "notes_on_the_results": {"remarks": ["1 of the 6 melts showed Bragg peaks at first, and ended amorphous only when cooled again, faster."]}, "run_times": ["r²SCAN+rVV10 relaxation, perturbation theory with a field and Allen–Feldman sums in our DFT code (99 atoms): 619 s on 16 vCPUs (AMD EPYC)."]}